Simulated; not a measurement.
{"formula": "CsRbBeF4", "space_group": "P2_1/m", "property": "Bader charges", "method": {"name": "r²SCAN, with Bader's analysis of the density", "program": "our DFT code", "known_error": "In our tests on over 100 crystals, our DFT code's and VASP's mean charges of an element differed by 0.01 e in the median, and by about 0.3 e at most, in perchlorates, where our DFT code's match a calculation with all the electrons."}, "notes": ["A Bader charge is not an oxidation state: in a salt it's usually smaller, and in an alloy it also counts how the atoms share the space.", "Our own script averages the atoms' charges, and gives any maximum of the density on a bond between two like atoms of a non-metal or metalloid to those atoms.", "The remaining notes are on the crystal's structure and ground state.", "The gap of a halide in r²SCAN is typically 25 to 35% too narrow, by our tests."], "caution": "The crystal's structure or ground state is in some doubt; see the notes after the results.", "values": {"mean_charges_e": {"Cs": 0.93, "Rb": 0.9, "Be": 1.77, "F": -0.9}, "mean_basin_volumes_Å3": {"Cs": 36.9, "Rb": 24.1, "Be": 1.3, "F": 16.8}}, "structure": {"cell": {"a": 5.692, "b": 5.806, "c": 8.013, "beta": 95.27}, "sites": [["Cs", "2e", 0.2627, 0.25, 0.1237], ["Rb", "2e", 0.7901, 0.25, 0.5162], ["Be", "2e", 0.2902, 0.25, 0.7134], ["F", "2e", 0.299, 0.25, 0.5171], ["F", "2e", 0.5428, 0.25, 0.8017], ["F", "4f", 0.1534, 0.033, 0.7616]], "relaxed_in": "r²SCAN", "starting_structure": "a calculated one from the Alexandria database"}, "ground_state": {"method": "r²SCAN", "program": "our DFT code", "energy_above_hull_meV_per_atom": 20, "magnetic_order": "none"}, "notes_on_the_results": {"notes": ["The remaining notes are on the crystal's structure and ground state.", "The crystal's relaxation moved far from the starting structure."]}, "run_times": {"this_property": ["Our DFT code, r²SCAN single point with Bader charges (14 atoms, 160 k-points): 9 s on 16 vCPUs (Intel Xeon)."]}}